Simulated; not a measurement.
{"formula": "LiY4BiS8", "space_group": "R3m", "property": "effective masses", "method": {"name": "r²SCAN+rVV10 without spin–orbit coupling or phonons, as the bare bands' conductivity masses, averaged over each edge's carriers at 300 K", "program": "The DFT code and BoltzTraP2 26.3.1", "known_error": "In our tests against HSE06 with spin–orbit coupling, r²SCAN's mean masses were 8% off for the electrons of 12 semiconductors and 13% off for the holes of nine, which were mostly too light."}, "notes": ["A carrier's mass is the harmonic mean over directions.", "The distance to the next band is the least at one k-point, among the states within 0.1 eV of the edge.", "Spin–orbit coupling on its heavy atoms can change the masses markedly.", "Coordinates of k are in the reciprocal axes of the conventional cell."], "caution": "The crystal's structure or ground state is in some doubt; see the notes after the results.", "structure": {"cell": {"a": 7.974, "c": 19.75}, "sites": [["Li", "3a", 0, 0, 0], ["Y", "3a", 0, 0, 0.2555], ["Y", "9b", 0.1713, 0.8287, 0.4623], ["Bi", "3a", 0, 0, 0.6382], ["S", "3a", 0, 0, 0.3885], ["S", "3a", 0, 0, 0.8722], ["S", "9b", 0.1607, 0.8393, 0.7166], ["S", "9b", 0.1749, 0.8251, 0.2073]], "relaxed_in": "r²SCAN+rVV10", "starting_structure": "a calculated one from the Alexandria database"}, "values": {"electron_mass_mₑ": 0.7, "electron_masses_by_direction_mₑ": {"in the ab plane": 0.64, "along c": 0.87}, "electron_density_of_states_mass_mₑ": 1.1, "effective_density_of_conduction_states_at_300_K_per_cm3": 3.1e+19, "conduction_bottom_at": "Γ", "distance_to_the_next_conduction_band_eV": 0.0, "hole_mass_mₑ": 0.82, "hole_masses_by_direction_mₑ": {"in the ab plane": 2.9, "along c": 0.34}, "hole_density_of_states_mass_mₑ": 1.4, "effective_density_of_valence_states_at_300_K_per_cm3": 4.1e+19, "valence_top_at": "zone-boundary point k = (0, 0, 1.5)", "distance_to_the_next_valence_band_eV": 0.61}, "ground_state": {"method": "r²SCAN+rVV10", "program": "dft", "energy_above_hull_meV_per_atom": 69, "magnetic_order": "none"}, "notes_on_the_results": {"notes": ["Two bands meet at the conduction bottom, to within 5 meV.", "The remaining notes are on the crystal's structure and ground state.", "Spin–orbit coupling narrows the gap in r²SCAN+rVV10 little, if at all. In our tests on such compounds of Pb, Bi or Po, that gap was typically 20 to 30% narrower than HSE06's, which may itself be too wide."]}, "run_times": {"this_property": ["r²SCAN+rVV10 single point with band energies, 6 runs (14 atoms, 3×3×3 k-mesh): from 11 s (bands at 28 k-points) to 44 s (bands at 320 k-points) on 16 vCPUs (Intel Xeon), summing to 2.6 min.", "BoltzTraP2, band interpolation and Boltzmann transport (14 atoms, 4 bands, 464 irreducible k-points): 15 s on 4 vCPUs (AMD EPYC).", "Together these used 43 vCPU-minutes."]}}